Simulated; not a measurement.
{"material": "amorphous SiO₂/largely crystalline HfO₂ with an oxide layer of 75% Lu and 25% Sc", "family": "dipole layers between amorphous silica and largely crystalline hafnia", "design": {"dopant": "Sc", "codopant": "Lu", "share": 75}, "added_cations_1e14_per_cm2": {"Lu": 5.44, "Sc": 1.81}, "method": "Learned potentials made this structure. NEP89 quenched the two films, and PET-MAD relaxed them, and then, with every mass set to 25 u, melted the middle of the stack at 5000 K, held it at 3200 K for 4.5 ps, cooled it to 1400 K in 9 ps and then to 100 K, and relaxed it. r²SCAN at 500 eV (PAW, Γ point, dipole correction) then relaxed it for up to 12 steps, towards 0.12 eV/Å. Atoms tagged 0 stayed where the potentials put them, and those tagged 2 moved as one body. The undoped stacks' and crystalline oxides' values were calculated beforehand in the DFT code, with the same PAW files. A threshold shift is the vacuum step of a blank, which is the same stack with a layer of HfO₂, less this stack's.", "check_against_measurements": "This method missed its check: for six elements, differences between mean shifts were 0.32 V off, where 0.25 was allowed and predicting no change gives 0.44. That supports a large change's direction, and not its size. The other quantities are unchecked. No measured shift was compared for Lu. Measured with Sc alone, in other stacks: −0.05 V for a whole film of its oxide, with fixed charge taken out (Adachi et al., ECS Transactions 11(4), 157, 2007).", "limits": "There is no silicon channel, gate metal or fixed charge, and the layer was put at the interface by hand. The potentials have no explicit long-range electrostatics. PET-MAD's energies favour large dipoles more than r²SCAN's do, so it probably exaggerates differences between layers. The slab's free faces can set its gap. The melt's height is fixed by an assumed volume for each oxide, which the added thickness mostly repeats.", "note": "This is one small glass. Its step scatters from glass to glass by 0.6 to 1.2 V, depending on the layer, so only the mean of many is a prediction. A state's shares are as the DFT code divides it among the atoms, and another division would give other shares.", "zero_of_the_shifts": "The blank only adds HfO₂ to HfO₂, which should shift nothing, yet its vacuum step lies 0.26 ± 0.05 V from that of the stack with no layer, for an unknown cause. So the zero of these shifts is unsure by about that much, and those from the blank were mostly more negative than the measured ones. This layer's mean shift is negative from the blank and positive from the stack with no layer, so the calculation doesn't show which way it moves a threshold.", "threshold_shift_of_all_cells_V": {"mean": -0.256, "standard_error": 0.078, "cells": 124, "mean_from_the_stack_with_no_layer": 0.012}, "r2SCAN": {"vacuum_step_hafnia_less_silica_eV": -1.792, "slab_gap_eV": 3.824, "highest_filled_state_shares": {"O": 0.93, "Si": 0.0, "Hf": 0.05, "Lu": 0.03, "Sc": 0.0}, "lowest_empty_state_shares": {"O": 0.43, "Si": 0.0, "Hf": 0.53, "Lu": 0.02, "Sc": 0.02}, "threshold_shift_V": 0.33, "largest_force_left_eV_per_angstrom": 0.102, "dopants": {"Lu": {"effective_coordination_number": 5.26, "oxygen_bond_angstrom": 2.209, "share_of_its_oxygens_on_Si": 0.38, "share_of_its_oxygens_on_Hf": 0.73}, "Sc": {"effective_coordination_number": 4.71, "oxygen_bond_angstrom": 2.072, "share_of_its_oxygens_on_Si": 0.45, "share_of_its_oxygens_on_Hf": 0.45}}, "Si_O_Si_bridges": 41, "oxygens_on_one_Si": 14, "O_O_bonds": 0}, "structure_from_the_learned_potentials": {"cell_angstrom": [10.5, 10.5, 29.0], "elements": "O Si O O O O O O O O O O O Si Si Si O O Si Si O O O O Si Si O Si Si O Si O Si O O O O Si O Si Si O O O Si O O O O O Si O O O O O O O Si O Si O Si O O Si Si Si Si O O O Hf O O Hf Hf O O O O O O O O O O O O Hf O O O Hf O Hf O O O O O O Hf O Hf O O Hf Hf Hf O O Hf O O O Hf Hf O O O O Hf O Hf Hf O Hf O Hf O Hf O O Hf Hf O O O Hf O O O Hf Lu O O Lu O O Lu Sc Sc O O Lu O O Lu O O Lu O O", "tags": "01100111000100001100110111110001100100111000001010010110000111100011001111121122222111212221111211212221112211212222112211212122112221122211121211111111111111111111", "positions_angstrom": [[9.02, 7.674, 6.191], [0.15, 4.958, 14.583], [0.014, 5.045, 12.878], [6.569, 7.898, 8.801], [5.704, 0.952, 7.843], [0.993, 7.17, 10.838], [7.888, 5.998, 12.262], [2.649, 1.605, 9.947], [7.184, 9.766, 6.254], [5.627, 4.313, 5.625], [6.888, 3.154, 7.51], [1.168, 3.256, 11.3], [9.786, 10.264, 6.151], [10.114, 6.482, 6.53], [3.222, 9.884, 6.472], [6.782, 3.162, 5.882], [9.671, 3.714, 14.992], [3.784, 9.901, 15.197], [4.653, 4.762, 6.891], [9.652, 3.538, 6.166], [5.75, 5.956, 10.486], [2.212, 1.169, 12.537], [3.261, 10.345, 8.024], [5.786, 2.806, 9.876], [6.351, 5.696, 11.993], [2.156, 7.858, 9.966], [1.86, 9.484, 9.895], [3.128, 8.406, 14.847], [9.175, 4.836, 8.788], [6.327, 1.685, 5.391], [5.993, 0.391, 6.319], [7.108, 10.146, 10.294], [4.449, 8.002, 12.138], [0.166, 2.249, 6.024], [3.303, 5.57, 6.467], [5.161, 2.022, 18.247], [5.41, 5.811, 7.857], [2.508, 6.942, 6.884], [3.667, 7.815, 10.728], [5.332, 2.9, 11.43], [7.757, 8.829, 9.511], [2.224, 7.022, 8.476], [3.272, 8.268, 6.391], [9.987, 6.098, 8.121], [8.67, 9.215, 6.682], [1.891, 0.118, 5.85], [8.606, 8.037, 10.594], [4.352, 3.371, 7.728], [5.643, 1.375, 11.94], [10.084, 5.055, 5.719], [0.534, 0.724, 6.554], [9.7, 4.607, 10.387], [1.067, 7.062, 6.172], [3.305, 8.337, 13.233], [6.086, 4.078, 12.233], [8.748, 9.251, 8.303], [8.274, 3.358, 5.31], [9.363, 3.619, 7.749], [5.638, 2.512, 8.316], [3.759, 3.167, 11.64], [6.575, 0.034, 11.761], [7.374, 2.823, 15.294], [10.244, 3.788, 11.783], [4.597, 10.316, 5.751], [0.81, 0.624, 8.183], [6.348, 6.304, 9.057], [2.434, 2.27, 11.414], [5.606, 7.095, 15.906], [2.168, 0.381, 9.073], [7.698, 5.417, 9.052], [7.613, 0.292, 13.007], [5.297, 6.741, 12.734], [8.728, 3.577, 19.22], [6.76, 5.852, 19.565], [3.705, 3.256, 20.096], [1.851, 0.658, 23.257], [1.891, 6.104, 19.607], [7.044, 3.784, 17.746], [3.6, 7.057, 23.689], [3.6, 9.864, 23.63], [7.098, 9.866, 23.637], [7.102, 1.807, 23.688], [3.6, 4.615, 23.635], [4.403, 4.42, 17.288], [7.238, 8.369, 20.004], [1.553, 8.615, 15.109], [8.84, 4.661, 21.681], [0.047, 8.825, 20.073], [8.849, 7.383, 21.874], [8.849, 0.661, 23.26], [5.349, 9.909, 21.676], [5.644, 0.46, 16.467], [3.302, 0.682, 19.409], [5.402, 0.676, 19.756], [0.007, 6.192, 20.108], [1.85, 5.909, 23.262], [1.597, 7.576, 18.268], [3.438, 8.358, 20.101], [8.839, 9.91, 21.676], [0.09, 1.124, 15.094], [7.098, 4.617, 23.643], [5.349, 4.661, 21.68], [5.351, 0.66, 23.261], [6.95, 3.066, 20.113], [3.734, 0.724, 17.133], [4.075, 5.916, 19.524], [3.6, 1.805, 23.687], [0.101, 3.246, 22.162], [8.821, 1.84, 14.289], [1.896, 2.529, 19.512], [1.848, 4.657, 21.679], [1.97, 2.18, 17.548], [3.602, 8.495, 22.159], [1.851, 2.13, 21.87], [5.35, 7.382, 21.876], [1.848, 9.906, 21.674], [5.354, 4.279, 19.1], [1.872, 9.502, 19.328], [0.098, 9.865, 23.627], [0.101, 7.057, 23.687], [0.696, 0.788, 19.354], [7.269, 0.492, 18.823], [0.101, 8.494, 22.158], [2.021, 10.102, 17.331], [7.1, 3.25, 22.164], [8.671, 6.755, 19.483], [7.102, 7.059, 23.69], [3.601, 3.246, 22.161], [1.847, 4.489, 18.422], [7.036, 1.856, 17.073], [0.102, 1.806, 23.686], [8.849, 5.911, 23.265], [5.352, 2.133, 21.876], [9.712, 9.811, 17.544], [5.314, 7.517, 19.455], [5.351, 5.91, 23.265], [8.85, 2.134, 21.874], [0.099, 4.615, 23.633], [8.657, 7.595, 17.697], [2.72, 3.848, 16.584], [3.28, 2.002, 15.583], [1.85, 7.38, 21.872], [1.67, 4.703, 15.104], [7.1, 8.5, 22.162], [0.162, 7.93, 16.699], [5.189, 9.563, 18.657], [9.99, 6.226, 15.369], [7.22, 9.199, 17.379], [0.059, 3.2, 20.085], [9.101, 2.085, 17.913], [6.086, 10.266, 14.554], [9.648, 6.673, 11.418], [0.215, 0.942, 17.151], [6.389, 5.81, 15.448], [9.109, 5.152, 18.18], [8.093, 4.889, 16.138], [7.939, 0.396, 15.701], [5.532, 9.322, 12.28], [9.25, 10.474, 19.621], [9.322, 2.666, 12.455], [3.998, 7.237, 15.556], [2.034, 0.58, 14.431], [5.746, 7.36, 17.52], [6.435, 8.441, 15.403]]}, "structure_after_r2SCAN": {"cell_angstrom": [10.5, 10.5, 29.0], "elements": "O Si O O O O O O O O O O O Si Si Si O O Si Si O O O O Si Si O Si Si O Si O Si O O O O Si O Si Si O O O Si O O O O O Si O O O O O O O Si O Si O Si O O Si Si Si Si O O O Hf O O Hf Hf O O O O O O O O O O O O Hf O O O Hf O Hf O O O O O O Hf O Hf O O Hf Hf Hf O O Hf O O O Hf Hf O O O O Hf O Hf Hf O Hf O Hf O Hf O O Hf Hf O O O Hf O O O Hf Lu O O Lu O O Lu Sc Sc O O Lu O O Lu O O Lu O O", "tags": "01100111000100001100110111110001100100111000001010010110000111100011001111121122222111212221111211212221112211212222112211212122112221122211121211111111111111111111", "positions_angstrom": [[9.02, 7.674, 6.191], [-0.11, 4.729, 14.481], [-0.162, 4.897, 12.808], [6.569, 7.898, 8.801], [5.704, 0.952, 7.843], [0.912, 7.175, 10.804], [7.814, 5.991, 12.263], [2.675, 1.63, 9.893], [7.184, 9.766, 6.254], [5.627, 4.313, 5.625], [6.888, 3.154, 7.51], [1.08, 3.166, 11.268], [9.786, 10.264, 6.151], [10.114, 6.482, 6.53], [3.222, 9.884, 6.472], [6.782, 3.162, 5.882], [9.461, 3.439, 14.85], [3.388, 9.519, 15.143], [4.653, 4.762, 6.891], [9.652, 3.538, 6.166], [5.73, 5.935, 10.471], [2.184, 1.068, 12.411], [3.261, 10.345, 8.024], [5.767, 2.833, 9.87], [6.283, 5.671, 11.99], [2.09, 7.846, 9.929], [1.846, 9.488, 9.9], [2.807, 8.055, 14.638], [9.175, 4.836, 8.788], [6.327, 1.685, 5.391], [5.993, 0.391, 6.319], [7.028, 10.16, 10.177], [4.337, 7.93, 12.014], [0.166, 2.249, 6.024], [3.303, 5.57, 6.467], [4.747, 1.634, 18.051], [5.41, 5.811, 7.857], [2.508, 6.942, 6.884], [3.616, 7.729, 10.598], [5.254, 2.9, 11.405], [7.744, 8.83, 9.494], [2.224, 7.022, 8.476], [3.272, 8.268, 6.391], [9.987, 6.098, 8.121], [8.67, 9.215, 6.682], [1.891, 0.118, 5.85], [8.555, 8.06, 10.622], [4.352, 3.371, 7.728], [5.522, 1.346, 11.856], [10.084, 5.055, 5.719], [0.534, 0.724, 6.554], [9.658, 4.571, 10.359], [1.067, 7.062, 6.172], [3.132, 8.251, 13.048], [6.022, 4.056, 12.226], [8.748, 9.251, 8.303], [8.274, 3.358, 5.31], [9.363, 3.619, 7.749], [5.638, 2.512, 8.316], [3.683, 3.181, 11.634], [6.423, 0.005, 11.613], [7.135, 2.546, 15.093], [10.126, 3.663, 11.701], [4.597, 10.316, 5.751], [0.81, 0.624, 8.183], [6.348, 6.304, 9.057], [2.391, 2.246, 11.369], [5.288, 6.744, 15.621], [2.168, 0.381, 9.073], [7.698, 5.417, 9.052], [7.463, 0.168, 12.864], [5.198, 6.72, 12.685], [8.314, 3.212, 19.012], [6.352, 5.471, 19.328], [3.278, 2.847, 19.845], [1.411, 0.221, 22.988], [1.466, 5.661, 19.361], [6.645, 3.438, 17.519], [3.16, 6.619, 23.42], [3.16, 9.426, 23.361], [6.658, 9.428, 23.368], [6.662, 1.37, 23.419], [3.16, 4.177, 23.366], [4.022, 4.022, 17.052], [6.786, 7.996, 19.713], [1.213, 8.142, 14.799], [8.4, 4.224, 21.412], [-0.419, 8.41, 19.806], [8.409, 6.945, 21.605], [8.409, 0.223, 22.991], [4.909, 9.472, 21.407], [5.226, 0.308, 16.113], [2.875, 0.264, 19.167], [4.986, 0.275, 19.493], [-0.409, 5.78, 19.896], [1.41, 5.471, 22.993], [1.192, 7.156, 18.053], [3.042, 7.982, 19.836], [8.399, 9.472, 21.407], [-0.211, 0.758, 14.846], [6.658, 4.179, 23.374], [4.909, 4.223, 21.412], [4.911, 0.222, 22.992], [6.524, 2.638, 19.861], [3.329, 0.3, 16.926], [3.658, 5.524, 19.259], [3.16, 1.367, 23.418], [-0.339, 2.808, 21.893], [8.59, 1.61, 14.079], [1.479, 2.114, 19.262], [1.408, 4.219, 21.41], [1.576, 1.75, 17.316], [3.162, 8.057, 21.89], [1.411, 1.693, 21.601], [4.91, 6.944, 21.607], [1.408, 9.468, 21.406], [4.948, 3.879, 18.863], [1.441, 9.094, 19.094], [-0.342, 9.427, 23.358], [-0.339, 6.619, 23.418], [0.289, 0.384, 19.128], [6.846, 0.107, 18.574], [-0.339, 8.056, 21.889], [1.526, 9.664, 17.093], [6.66, 2.813, 21.896], [8.284, 6.392, 19.222], [6.662, 6.621, 23.421], [3.161, 2.808, 21.892], [1.431, 4.061, 18.179], [6.662, 1.525, 16.838], [-0.338, 1.368, 23.418], [8.409, 5.474, 22.996], [4.912, 1.695, 21.607], [9.269, 9.453, 17.342], [4.886, 7.126, 19.148], [4.911, 5.472, 22.997], [8.41, 1.696, 21.605], [-0.341, 4.178, 23.364], [8.282, 7.203, 17.431], [2.36, 3.437, 16.358], [2.866, 1.622, 15.361], [1.41, 6.942, 21.603], [1.409, 4.509, 14.979], [6.66, 8.062, 21.893], [-0.17, 7.652, 16.48], [4.73, 9.228, 18.264], [9.646, 5.952, 15.239], [6.891, 8.822, 17.163], [-0.362, 2.787, 19.838], [8.712, 1.71, 17.732], [5.871, 9.98, 14.347], [9.578, 6.65, 11.426], [-0.191, 0.567, 16.913], [6.097, 5.485, 15.13], [8.724, 4.774, 17.971], [7.765, 4.566, 15.939], [7.616, 0.091, 15.532], [5.372, 9.28, 12.104], [8.83, 10.147, 19.391], [9.173, 2.518, 12.288], [3.686, 6.848, 15.252], [1.742, 0.219, 14.164], [5.389, 6.95, 17.244], [6.088, 8.131, 15.194]]}, "run_times": ["melt and quench of 2 cells with the learned potential PET-MAD, 64 runs (164 atoms): 2,024 to 5,140 s each on 4 vCPUs (AMD EPYC, Intel Xeon).", "r²SCAN relaxation, 128 runs (164 atoms): 130 to 1,020 s each on 16 vCPUs (AMD EPYC, Intel Xeon).", "HSE06 single point, 4 runs (164 atoms): 425 to 596 s each on 16 vCPUs (AMD EPYC)."]}